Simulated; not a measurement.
{"title": "Si₂Cl₆(g) → SiCl₃* + SiCl₃*, at the two atoms of one dimer (bare Ge and bare Ge) on otherwise H-covered Ge(001)-2×1", "sort": "dissociative adsorption", "process": "epitaxy on Ge from the vapour, or its doping, pretreatment or contamination", "equation": "Si₂Cl₆(g) → SiCl₃* + SiCl₃*", "surface": "H-covered Ge(001)-2×1: rows of dimers, eight to a cell. Each dangling bond bears H, except at the reacting site. The site is the two atoms of one dimer (Ge and Ge), which are bare. What it costs to uncover a site isn't counted. In the equation, * marks a group on the surface.", "molecules": ["hexachlorodisilane"], "series": [{"series": "dissociative adsorption, as the reaction changes (crystal: Ge; face: (001)-2×1; cover of the other sites: H; at the two atoms of one dimer (bare Ge and bare Ge))", "what_changes": "the reaction", "here": "Si₂Cl₆(g) → SiCl₃* + SiCl₃*"}, {"series": "dissociative adsorption, as the crystal changes (reaction: Si₂Cl₆(g) → SiCl₃* + SiCl₃*; face: (001)-2×1; cover of the other sites: H; site: the two atoms of one dimer)", "what_changes": "the crystal", "here": "Ge, at the two atoms of one dimer (bare Ge and bare Ge)"}, {"series": "dissociative adsorption, as the face changes (reaction: Si₂Cl₆(g) → SiCl₃* + SiCl₃*; crystal: Ge; cover of the other sites: H)", "what_changes": "the face", "here": "(001)-2×1, at the two atoms of one dimer (bare Ge and bare Ge)"}], "method": {"slab": "The slab has 7 atomic layers, and was built at the bulk's r²SCAN+rVV10 lattice constants. Its lowest two layers are held, as is the underside's ending of H. The top's reconstruction and cover were chosen, and weren't tested against others. For this record DFT relaxed all but the 64 held atoms of the slab's 158 (Ge₁₁₂H₄₆), in a periodic cell of 16.00 by 16.00 Å at 90° (2.56 nm²) that is 27.5 Å high.", "dft": "Plane-wave PAW DFT in our DFT code, with a cutoff of 510 eV (around which the plane waves fade out), the single k-point (0.25, 0.25), Gaussian smearing of 0.02 eV and a dipole correction. Each gas is one molecule in a box, at the same cutoff. Structures were converged on r²SCAN+rVV10's own forces, to 0.03 eV/Å unless a doubt says otherwise, by our optimiser, in which a learned potential only chooses the next point. Each energy is then a single point with a search for lower electronic states, magnetic ones included. The values in HSE06-D3(BJ), rev-vdW-DF2 and RPBE are such single points on r²SCAN+rVV10's structures, and not those methods' own minima or saddles. RPBE has no dispersion term, so can put a state that dispersion binds, as it does a large adsorbed molecule, far too high.", "search": "Paths were searched with the potential PET-MAD (PET-MAD-S 1.6, learned from r²SCAN without spin), with D3(BJ) added. From 2 choices of reacting atoms it relaxed 112 poses with the bonds half made, tried to climb from 16 of them to saddles, and drove the bonds from 10 other starts, and found 19 paths, repeats included. 4 of the lowest paths were then tried in DFT. The record gives one that runs downhill from the gas if there is one, and otherwise the lowest, preferring those without side reactions. Each saddle has a negative curvature in DFT, and was followed down on both sides. A lower path, or another reaction altogether, may exist. Any barrier between the gas and the path's start wasn't searched for in DFT.", "clusters": "A value “on a cluster” is the slab's in HSE06-D3(BJ), plus the named method's less HSE06-D3(BJ)'s on H12Cl6Ge9Si2, which is cut from each structure around the reacting atoms, with H on its 12 cut bonds. A gas is its own cluster. Those runs are our DFT code's, all-electron and scalar-relativistic, with the functionals in x2c-TZVPPall with added diffuse functions, and with no counterpoise correction. Whatever the cluster leaves out, such as most of a molecule's binding by dispersion, stays the hybrid's. As a test of the cut, the change from r²SCAN+rVV10 to HSE06-D3(BJ) in the reaction energy differs by 0.21 eV between cluster and slab, or 9% of that value.", "zero_point_terms": "They are harmonic, from the vibrations of 14 atoms at and around the reacting bonds, with all the others held. Each is for r²SCAN+rVV10's own states, and needn't suit a method whose value is between others.", "warnings": "The optimiser's points go through the program's interface for dynamics, which can warn of a trajectory's energy whenever the search jumps to an unrelated structure. A real change of electronic state at a given structure shows against its single point, and is then listed as a doubt."}, "known_errors": ["This sort of step missed our check against measurements. Against 3 measured activation energies of hydrides' and HCl's sticking on Si(001) and Ge(001), with zero-point terms added and the lowest of our mechanisms for each, r²SCAN+rVV10 was off by 0.33 eV on average (98% of their mean size), and too low in each. On the same structures the error was 0.26 eV (77%) in HSE06-D3(BJ), 0.21 eV (62%) in rev-vdW-DF2, 0.19 eV (57%) in RPBE. An apparent activation energy of sticking is only a rough measure of the saddle's energy from the gas.", "In 94 random steps of this kind, a second search with two to four times the tries found a path more than 0.1 eV lower, or one with no barrier, in 6, where barriers averaged 1.0 eV. Six slower ones hadn't ended, and neither search can find a mechanism that wasn't among its routes.", "On our structures, mostly of non-metals, VASP's single points repeated 133 of r²SCAN+rVV10's barriers to 0.008 eV on average (1% of their mean size), and 159 reaction energies to 0.012 eV (1%). A finer k-mesh moved such values by under 0.01 eV on average (under 1%), and by 0.17 eV at most.", "Energies are electronic ones, extrapolated to no smearing, with no zero-point, thermal or entropy terms and no spin–orbit coupling. They hold for this slab and coverage, and the slab's size wasn't varied for this case."], "doubts": ["Some of these results are doubtful; see the notes after them."], "reacting_bonds": {"site_and_mechanism": "SiCl₃ goes to a surface Ge atom and SiCl₃ to the other", "bonds_to_form": ["Si159–Ge11", "Si160–Ge12"], "bonds_to_break": ["Si159–Si160"]}, "outcome": "Two saddles were found on the path.", "values": [{"quantity": "barrier, with further reactions", "definition": "The energy of saddle 2 less that of intermediate 1. It's the path's largest rise from a minimum to a later saddle. It isn't that of the equation as written, since other bonds have changed too (in intermediate 1, Ge11–Cl162 formed, and Si160–Cl162 parted).", "eV": null}, {"quantity": "saddle's energy from the gas", "definition": "The energy of saddle 1 less that of the reactants apart. It's negative where the saddle lies below the gas's level. In RPBE, another of the path's saddles or minima gives a larger value, which is the one given.", "eV": null}, {"quantity": "reverse barrier", "definition": "The energy of saddle 1 less that of the path's end. It's the largest such rise on the way back from the path's end. In RPBE, another of the path's saddles or minima gives a larger value, which is the one given.", "eV": null}, {"quantity": "adsorption energy", "definition": "The energy of the adsorbed complex less that of the reactants apart. It's negative where the gas binds, before it reacts. Only places near the reacting sites were searched.", "eV": {"r²SCAN+rVV10": -0.55, "HSE06-D3(BJ)": -0.85, "rev-vdW-DF2": -0.47, "RPBE": 0.67, "ωB97M-V on a cluster": -0.76}, "agreement": "The slab's 3 methods with dispersion agree on the sign, and span 0.38 eV, or 69% of r²SCAN+rVV10's value. RPBE, without dispersion, has the opposite sign to r²SCAN+rVV10.", "zero_point_term_to_add_eV": {"r²SCAN+rVV10": 0.01}}, {"quantity": "reaction energy", "definition": "The energy of the path's end less that of the reactants apart. It's negative where the step releases energy. The product is the minimum in which this path ends, and may not be the lowest.", "eV": {"r²SCAN+rVV10": -2.42, "HSE06-D3(BJ)": -2.78, "rev-vdW-DF2": -1.99, "RPBE": -0.63, "ωB97M-V on a cluster": -2.74}, "agreement": "The slab's 3 methods with dispersion agree on the sign, and span 0.79 eV, or 33% of r²SCAN+rVV10's value. RPBE, without dispersion, has the same sign as r²SCAN+rVV10.", "zero_point_term_to_add_eV": {"r²SCAN+rVV10": 0.03}}, {"quantity": "reaction energy to the lowest product found", "definition": "The same equation's energy, to the lowest product of a separate search over sites and conformers, which a learned potential proposed and DFT relaxed. No path to that product was calculated. This case's series take this value. Its route or site, before it relaxed: SiCl₃ goes to a surface Ge atom and SiCl₃ to the other. In it Ge11 is bonded to Si159, Ge23, Ge27 and Ge12; Ge12 is bonded to Si160, Ge28, Ge24 and Ge11; Si159 is bonded to Cl166, Cl165, Cl164 and Ge11; Si160 is bonded to Cl161, Cl163, Cl162 and Ge12.", "eV": {"r²SCAN+rVV10": -2.55, "HSE06-D3(BJ)": -2.9, "rev-vdW-DF2": -2.12, "RPBE": -0.77}, "agreement": "The slab's 3 methods with dispersion agree on the sign, and span 0.78 eV, or 31% of r²SCAN+rVV10's value. RPBE, without dispersion, has the same sign as r²SCAN+rVV10."}], "notes": ["Where two minima follow each other on the path, the saddle between them wasn't located. They can differ in conformation or in bonding.", "No rate is given, since the barrier or the vibrations that were calculated don't support one."], "states": {"about": "All of these are r²SCAN+rVV10's, unless a key names another method. An atom's number is its place in the cell, and a bonded neighbour is any atom within about 1.3 times the sum of the covalent radii, which at a saddle can be a mere contact. Energies count from the surface before the step, with any arriving gas far away. An imaginary wavenumber is from DFT's curvature along a direction that the optimiser's model gave, so its size is a lower limit. Bader's charges are left out where their basins were doubtful, and on a slab with covalent bonds between like atoms, where their signs can mislead. Löwdin's are on another scale, and are too positive by the electrons that their orbitals miss, as their mean shows. A slab's gap and edges are those of the whole thin slab at its k-points, surface states and underside included, so they aren't the material's own. Those points omit Γ, so they can overstate even the slab's gap, and serve only to compare states. Where a molecule has no bound empty level, its LUMO is a state of its box. The dipole is the whole cell's, and is positive where its positive end is on top.", "in_order": [{"state": "the surface before the step", "is": "a minimum", "bonded_neighbours_Å": {"Ge11": "Ge23 2.43, Ge27 2.44, Ge12 2.50", "Ge12": "Ge11 2.50, Ge28 2.52, Ge24 2.52"}, "loewdin_charges_e": {"Ge11": 0.21, "Ge12": -0.1, "mean of all atoms": 0.03}, "gap_eV": {"r²SCAN+rVV10": 1.12, "HSE06-D3(BJ)": 1.5}, "band_edges_from_the_vacuum_eV": {"r²SCAN+rVV10": {"highest_filled": -5.08, "lowest_empty": -3.97}, "HSE06-D3(BJ)": {"highest_filled": -5.24, "lowest_empty": -3.74}}, "dipole_e_Å": 0.15}, {"state": "the arriving gas", "is": "a molecule of Si₂Cl₆", "lengths_Å": {"Si159–Si160": 2.33}, "bonded_neighbours_Å": {"Si159": "Cl164 2.03, Cl166 2.03, Cl165 2.03, Si160 2.33", "Si160": "Cl161 2.03, Cl162 2.03, Cl163 2.03, Si159 2.33"}, "loewdin_charges_e": {"Si159": 0.91, "Si160": 0.91, "mean of all atoms": 0.08}, "homo_lumo_gap_eV": {"r²SCAN+rVV10": 6.07, "HSE06-D3(BJ)": 6.81}}, {"state": "the adsorbed complex", "is": "a minimum off the path, the lowest that was found with the gas whole, which may lie at another site", "energy_eV": -0.55, "lengths_Å": {"Si159–Si160": 2.35, "Si160–Ge12": 3.36, "Si159–Ge12": 3.38}, "bonded_neighbours_Å": {"Ge12": "Ge28 2.50, Ge24 2.50, Ge11 2.50", "Si159": "Cl164 2.05, Cl165 2.05, Cl166 2.05, Si160 2.35", "Si160": "Cl163 2.05, Cl161 2.05, Cl162 2.05, Si159 2.35"}, "loewdin_charges_e": {"Ge12": -0.14, "Si159": 0.88, "Si160": 0.87, "mean of all atoms": 0.03}, "gap_eV": {"r²SCAN+rVV10": 1.06, "HSE06-D3(BJ)": 1.46}, "dipole_e_Å": -0.13}, {"state": "the path's start", "is": "a minimum", "energy_eV": -0.49, "lengths_Å": {"Si159–Ge11": 4.43, "Si160–Ge12": 4.66, "Si159–Si160": 2.35}}, {"state": "saddle 1", "is": "a saddle", "energy_eV": 0.36, "lengths_Å": {"Si159–Ge11": 3.91, "Si160–Ge12": 3.06, "Si159–Si160": 2.38}, "angles_deg": {"Si160–Si159–Ge11": 65, "Si159–Si160–Ge12": 121}, "imaginary_wavenumber_per_cm": 94, "bonded_neighbours_Å": {"Ge11": "Ge27 2.42, Ge23 2.42, Ge12 2.50", "Ge12": "Ge11 2.50, Ge28 2.53, Ge24 2.53", "Si159": "Cl164 2.04, Cl165 2.05, Cl166 2.05, Si160 2.38", "Si160": "Cl163 2.06, Cl161 2.12, Cl162 2.12, Si159 2.38"}, "loewdin_charges_e": {"Ge11": 0.2, "Ge12": -0.08, "Si159": 0.87, "Si160": 0.8, "mean of all atoms": 0.03}, "gap_eV": {"r²SCAN+rVV10": 0.97, "HSE06-D3(BJ)": 1.34}, "dipole_e_Å": -0.3}, {"state": "intermediate 1", "is": "a minimum", "energy_eV": -1.92, "lengths_Å": {"Si159–Ge11": 4.9, "Si160–Ge12": 2.39, "Si159–Si160": 2.33}, "bonded_neighbours_Å": {"Ge11": "Cl162 2.19, Ge23 2.45, Ge27 2.45, Ge12 2.53", "Ge12": "Si160 2.39, Ge28 2.45, Ge24 2.46, Ge11 2.53", "Si159": "Cl164 2.03, Cl165 2.04, Cl166 2.04, Si160 2.33", "Si160": "Cl163 2.06, Cl161 2.07, Si159 2.33, Ge12 2.39"}, "loewdin_charges_e": {"Ge11": 0.32, "Ge12": -0.07, "Si159": 0.92, "Si160": 0.64, "mean of all atoms": 0.03}, "gap_eV": {"r²SCAN+rVV10": 1.77, "HSE06-D3(BJ)": 2.16}, "dipole_e_Å": -0.19, "other_bonds_since_the_reactants": "Ge11–Cl162 formed, and Si160–Cl162 parted"}, {"state": "intermediate 2", "is": "a minimum", "energy_eV": 0.06, "lengths_Å": {"Si159–Ge11": 3.63, "Si160–Ge12": 2.46, "Si159–Si160": 2.4}}, {"state": "saddle 2", "is": "a saddle", "energy_eV": 0.09, "lengths_Å": {"Si159–Ge11": 3.22, "Si160–Ge12": 2.42, "Si159–Si160": 2.49}, "angles_deg": {"Si160–Si159–Ge11": 65, "Si159–Si160–Ge12": 121}, "imaginary_wavenumber_per_cm": 67, "bonded_neighbours_Å": {"Ge11": "Ge27 2.42, Ge23 2.42, Ge12 2.51", "Ge12": "Si160 2.42, Ge28 2.48, Ge24 2.48, Ge11 2.51", "Si159": "Cl164 2.05, Cl166 2.07, Cl165 2.07, Si160 2.49", "Si160": "Cl163 2.07, Cl162 2.21, Cl161 2.21, Ge12 2.42, Si159 2.49"}, "loewdin_charges_e": {"Ge11": 0.2, "Ge12": 0.0, "Si159": 0.82, "Si160": 0.72, "mean of all atoms": 0.03}, "gap_eV": {"r²SCAN+rVV10": 0.88, "HSE06-D3(BJ)": 1.24}, "dipole_e_Å": -0.72}, {"state": "the path's end", "is": "a minimum", "energy_eV": -2.42, "lengths_Å": {"Si159–Ge11": 2.39, "Si160–Ge12": 2.36, "Si159–Si160": 4.56}, "bonded_neighbours_Å": {"Ge11": "Si159 2.39, Ge27 2.46, Ge23 2.46, Ge12 2.51", "Ge12": "Si160 2.36, Ge24 2.47, Ge28 2.47, Ge11 2.51", "Si159": "Cl164 2.04, Cl166 2.06, Cl165 2.06, Ge11 2.39", "Si160": "Cl163 2.04, Cl161 2.05, Cl162 2.05, Ge12 2.36"}, "loewdin_charges_e": {"Ge11": -0.06, "Ge12": -0.04, "Si159": 0.92, "Si160": 0.94, "mean of all atoms": 0.03}, "gap_eV": {"r²SCAN+rVV10": 1.77, "HSE06-D3(BJ)": 2.16}, "dipole_e_Å": -0.13}]}, "structures": {"about": "Positions in Å of the reacting groups and the atoms that hold them, with the vacuum along +z. The slab is periodic in its plane, so two bonded atoms may be printed a cell apart. The minima and saddles are r²SCAN+rVV10's.", "the path's start": "Ge11 9.12 8.00 14.97; Ge12 11.50 8.00 15.73; Ge23 8.11 5.97 14.07; Ge24 11.89 6.09 14.12; Ge27 8.11 10.03 14.08; Ge28 11.89 9.91 14.12; Si159 6.43 8.02 18.48; Si160 8.61 8.03 19.38; Cl161 9.59 9.68 18.71; Cl162 9.59 6.36 18.77; Cl163 8.53 8.06 21.41; Cl164 5.04 7.97 19.96; Cl165 6.16 9.70 17.37; Cl166 6.21 6.37 17.30", "saddle 1": "Ge11 9.01 8.00 14.93; Ge12 11.39 8.00 15.69; Ge23 8.09 5.93 14.07; Ge24 11.88 6.05 14.17; Ge27 8.08 10.07 14.08; Ge28 11.88 9.95 14.17; Si159 7.61 8.02 18.58; Si160 9.99 8.01 18.42; Cl161 10.30 10.06 17.99; Cl162 10.27 5.95 18.00; Cl163 10.81 8.01 20.31; Cl164 7.10 7.91 20.55; Cl165 6.74 9.69 17.79; Cl166 6.73 6.43 17.62", "saddle 2": "Ge11 8.85 8.00 15.02; Ge12 11.32 8.00 15.49; Ge23 8.08 5.90 14.08; Ge24 11.90 5.99 14.17; Ge27 8.08 10.10 14.08; Ge28 11.90 10.01 14.17; Si159 7.95 8.00 18.11; Si160 10.41 8.00 17.74; Cl161 10.20 10.20 17.79; Cl162 10.20 5.80 17.79; Cl163 11.69 8.00 19.37; Cl164 8.00 8.01 20.16; Cl165 6.77 9.61 17.57; Cl166 6.78 6.38 17.59", "the path's end": "Ge11 8.70 8.00 15.32; Ge12 11.20 8.00 15.34; Ge23 8.11 5.98 14.06; Ge24 11.88 5.99 14.09; Ge27 8.11 10.02 14.06; Ge28 11.88 10.01 14.09; Si159 7.34 8.00 17.29; Si160 11.90 7.99 17.60; Cl161 11.25 9.66 18.58; Cl162 11.22 6.33 18.58; Cl163 13.94 7.98 17.72; Cl164 8.17 8.01 19.16; Cl165 6.13 9.66 17.21; Cl166 6.13 6.34 17.21"}, "notes_on_the_results": {"doubts": ["Intermediate 2 lies 1.98 eV above intermediate 1. No path up to it was converged, so a higher saddle may lie there.", "By intermediate 1, Ge11–Cl162 formed, and Si160–Cl162 parted too. The equation doesn't show that, and the energies include it.", "Another proposed path, which might be lower, came to nothing in DFT. A fragment took another site first.", "The barrier counts from intermediate 1, in which a bond has already changed, and which lies 1.37 eV below the whole adsorbed gas."]}, "run_times": ["relaxations with the learned potential PET-MAD and D3(BJ) (158 atoms): 27 s on 8 vCPUs (Intel Xeon).", "search for the step's paths with the learned potential PET-MAD and D3(BJ) (166 atoms): 2,244 s on 16 vCPUs (AMD EPYC).", "r²SCAN+rVV10 relaxation in our DFT code, with the learned potential PET-MAD choosing the steps, 6 runs (158 to 166 atoms): 108 to 265 s each on 16 vCPUs (AMD EPYC).", "r²SCAN+rVV10 single point in our DFT code, with a search for lower electronic states, 12 runs (158 to 166 atoms): 225 to 858 s each on 16 vCPUs (AMD EPYC, AMD EPYC 9755, Intel Xeon, Intel Xeon 6975P-C).", "r²SCAN+rVV10 relaxation of a molecule in our DFT code, with the learned potential PET-MAD choosing the steps (8 atoms): 15 s on 8 vCPUs (AMD EPYC).", "r²SCAN+rVV10 single point of a molecule in our DFT code, with a search for lower electronic states (8 atoms): 18 s on 8 vCPUs (AMD EPYC).", "r²SCAN+rVV10 search for saddles and their ends in our DFT code, with the learned potential PET-MAD choosing the steps, 2 runs (166 atoms): 30,301 to 35,395 s each on 16 vCPUs (Intel Xeon).", "search for the lowest product with the learned potential PET-MAD and D3(BJ) (166 atoms): 384 s on 16 vCPUs (Intel Xeon).", "rev-vdW-DF2 single point in our DFT code, with a search for lower electronic states, 2 runs (158 to 166 atoms): 143 to 206 s each on 16 vCPUs (AMD EPYC).", "RPBE single point in our DFT code, with a search for lower electronic states, 2 runs (158 to 166 atoms): 138 to 359 s each on 16 vCPUs (AMD EPYC, AMD EPYC 9755).", "HSE06-D3(BJ) single point in our DFT code, with a search for lower electronic states (166 atoms): 56 s on one H100.", "ωB97M-V single point in our DFT code, with a search for lower electronic states (166 atoms): 133 s on one H100.", "rev-vdW-DF2 single point of a molecule in our DFT code, with a search for lower electronic states (8 atoms): 18 s on 8 vCPUs (AMD EPYC).", "RPBE single point of a molecule in our DFT code, with a search for lower electronic states (8 atoms): 8 s on 8 vCPUs (AMD EPYC).", "HSE06-D3(BJ) single point of a molecule in our DFT code, with a search for lower electronic states (8 atoms): 22 s on 8 vCPUs (AMD EPYC).", "HSE06-D3(BJ) single point in our DFT code, with a search for lower electronic states (158 atoms): 40 s on one H200.", "rev-vdW-DF2 single points on 5 structures in our DFT code, with a search for lower electronic states (166 atoms): 850 s on 16 vCPUs (AMD EPYC).", "RPBE single points on 5 structures in our DFT code, with a search for lower electronic states (166 atoms): 1,288 s on 16 vCPUs (Intel Xeon 6975P-C).", "HSE06-D3(BJ) single points on 5 structures in our DFT code, with a search for lower electronic states (166 atoms): 208 s on one H100.", "r²SCAN+rVV10 force constants by finite differences in our DFT code, 6 runs (158 to 166 atoms): 803 to 7,151 s each on 16 vCPUs (AMD EPYC, Intel Xeon).", "r²SCAN+rVV10 force constants by finite differences in our DFT code (8 atoms): 120 s on 8 vCPUs (AMD EPYC).", "single points of a molecule or a capped cluster in HSE06-D3(BJ), ωB97M-V, r²SCAN+rVV10, in a triple-zeta basis, in our DFT code, 2 runs (8 to 21 atoms): 12 to 26 s each on 8 vCPUs (AMD EPYC, AMD EPYC 9755).", "single points of a molecule or a capped cluster in HSE06-D3(BJ), ωB97M-V, r²SCAN+rVV10, in a triple-zeta basis, in our DFT code, 5 runs (29 atoms): 40 to 142 s each on 16 vCPUs (AMD EPYC, Intel Xeon, Intel Xeon 6975P-C)."]}